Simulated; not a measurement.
{"formula": "ScCu4", "space_group": "I4/m", "property": "Bader charges", "method": {"name": "r²SCAN, with Bader's analysis of the density", "program": "our DFT code", "known_error": "In our tests on over 100 crystals, our DFT code's and VASP's mean charges of an element differed by 0.01 e in the median, and by about 0.3 e at most, in perchlorates, where our DFT code's match a calculation with all the electrons."}, "notes": ["A Bader charge is not an oxidation state: in a salt it's usually smaller, and in an alloy it also counts how the atoms share the space.", "Our own script averages the atoms' charges, and gives any maximum of the density on a bond between two like atoms of a non-metal or metalloid to those atoms.", "Electrons between the atoms, as in an electride, count as an atom's unless the density has a maximum there."], "values": {"mean_charges_e": {"Sc": 1.53, "Cu": -0.38}, "mean_basin_volumes_Å3": {"Sc": 10.0, "Cu": 14.0}}, "structure": {"cell": {"a": 5.924, "c": 3.772}, "sites": [["Sc", "2a", 0, 0, 0], ["Cu", "8h", 0.192, 0.4109, 0]], "relaxed_in": "r²SCAN", "starting_structure": "a calculated one from the Alexandria database"}, "ground_state": {"method": "r²SCAN", "program": "our DFT code", "energy_above_hull_meV_per_atom": 32, "magnetic_order": "none"}, "run_times": {"this_property": ["Our DFT code, r²SCAN single point with Bader charges (5 atoms, 1,296 k-points): 15 s on 4 vCPUs (AMD EPYC)."]}}